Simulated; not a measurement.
{"series": "Scattering at one chosen face of each conductor, with a thin quenched layer of Ti", "what_changes": "the conductor, and with it the face", "about": "These values are gathered from the members' own records, and the series may have further members that aren't given here. A pair of members is compared in the methods that have both. The methods disagree on it if two put it in opposite orders, each by more than any stated margin, and it's otherwise too close to tell if one is within that margin. Signs are counted likewise. A percentage is null where the mean size is within the margin. Agreement between methods doesn't show that they're right.", "quantities": [{"quantity": "drift_lost", "methods_and_checks": ["Plane-wave PAW DFT in the DFT code gave the probabilities with which the face reflects each Bloch state at the Fermi level of a half-infinite crystal into each other one. Boltzmann's equation then gave what that costs a current along the face, with the crystal's own band velocities and one mean free path for all states. Nothing is fitted. Structures were relaxed in r²SCAN (with rVV10 under a sheet), in cells about 1 nm wide, but for steps and ordered layers. A learned potential first relaxed any defects and roughness, and annealed or melted any cover that was laid at random, which may have ordered. All methods share those structures. Faces and their endings were chosen by their geometry, and not by their energies. drift_lost is 0 for a face that keeps every electron's velocity along it, and 1 for a diffuse one, and it passes 1 where electrons are turned back. One minus it is the specularity that gives a thick film the same resistivity under Fuchs' boundary condition on this crystal's own Fermi surface. That isn't the one that the free-electron formula would fit, nor the share that keeps its wavevector. The added resistivity times the thickness is for one such face on a film that is much thicker than the mean free path, and doesn't depend on that path. Both are means over the current's directions in the face, unless one is named. A point defect's cross-section is the rise in drift_lost over the flat bare face's, times the area for each defect. The atoms are frozen. Left out are roughness on scales beyond the cell, any conduction by surface states or by a covering layer itself, collisions while an electron lingers at the face, and a thin film's own quantised bands. This method missed its lab check. The main method differed from 14 measured rises in resistivity of thin single-crystal films, of 6 elemental metals, by a factor of 1.8 on average (all too low), with a guessed roughness or cover and the other face diffuse. In the one magnet it was over fourfold too low. It differed from 12 measured effects of covering or roughening a face by a factor of 2.0 on average, and on differences between one metal's covers did hardly better than predicting none. Nearly all of those measurements are from one laboratory. No compound has a firm check. Earlier calculations of scattering at faces missed too. For adsorbates in eight small cells, a cutoff of 570 eV, a thicker slab and a denser self-consistent mesh each moved drift_lost by at most 1.5%, four times the summed k-points by at most 3% (but one bare face's by 7%), and a deeper and finer relaxation by at most 6%. Cells 1.5 times as wide moved it by at most 3% for four rough faces and by +13% for an oxidised one, and raised four lone adsorbates' cross-sections by 0 to 23%. A smearing of 0.2 eV can itself change a face's reflections. Quantum wave packets, in tight-binding models fitted to DFT, were run on wide unrelaxed films 4 to 10 nm thick, with a lifetime of 15 fs. Their rise over the bulk's resistivity was the following multiple of this model's for the same finite film: 1.07 to 1.4 for rough Cu(111) and Cu(100), 1.4 to 1.6 for rough Rh(111), 1.6 to 2.4 for rough Mo(100), 0.8 to 0.9 for flat Cu(111), 1.2 to 1.3 for flat Rh(111), and 1.6 to 1.9 for flat Mo(100). On flat Cu(100) they gave a rise of 2 to 4%, where this model gives under 0.5%."], "members": [{"member": "Cu(111)", "note": "So thin a metal can crystallise as it cools, and its scattering then hangs on how its count of atoms fits the cell. Here each sample formed planes, of 12+11 atoms. Its two samples' drift_lost differs by 0.10. Its own record has a further doubt.", "r²SCAN": 0.751, "PBEsol": 0.783, "LAK": 0.743}, {"member": "Ru(0001)"}]}, {"quantity": "one face's added resistivity times the film's thickness, in µΩ cm nm", "methods_and_checks": ["Plane-wave PAW DFT in the DFT code gave the probabilities with which the face reflects each Bloch state at the Fermi level of a half-infinite crystal into each other one. Boltzmann's equation then gave what that costs a current along the face, with the crystal's own band velocities and one mean free path for all states. Nothing is fitted. Structures were relaxed in r²SCAN (with rVV10 under a sheet), in cells about 1 nm wide, but for steps and ordered layers. A learned potential first relaxed any defects and roughness, and annealed or melted any cover that was laid at random, which may have ordered. All methods share those structures. Faces and their endings were chosen by their geometry, and not by their energies. drift_lost is 0 for a face that keeps every electron's velocity along it, and 1 for a diffuse one, and it passes 1 where electrons are turned back. One minus it is the specularity that gives a thick film the same resistivity under Fuchs' boundary condition on this crystal's own Fermi surface. That isn't the one that the free-electron formula would fit, nor the share that keeps its wavevector. The added resistivity times the thickness is for one such face on a film that is much thicker than the mean free path, and doesn't depend on that path. Both are means over the current's directions in the face, unless one is named. A point defect's cross-section is the rise in drift_lost over the flat bare face's, times the area for each defect. The atoms are frozen. Left out are roughness on scales beyond the cell, any conduction by surface states or by a covering layer itself, collisions while an electron lingers at the face, and a thin film's own quantised bands. This method missed its lab check. The main method differed from 14 measured rises in resistivity of thin single-crystal films, of 6 elemental metals, by a factor of 1.8 on average (all too low), with a guessed roughness or cover and the other face diffuse. In the one magnet it was over fourfold too low. It differed from 12 measured effects of covering or roughening a face by a factor of 2.0 on average, and on differences between one metal's covers did hardly better than predicting none. Nearly all of those measurements are from one laboratory. No compound has a firm check. Earlier calculations of scattering at faces missed too. For adsorbates in eight small cells, a cutoff of 570 eV, a thicker slab and a denser self-consistent mesh each moved drift_lost by at most 1.5%, four times the summed k-points by at most 3% (but one bare face's by 7%), and a deeper and finer relaxation by at most 6%. Cells 1.5 times as wide moved it by at most 3% for four rough faces and by +13% for an oxidised one, and raised four lone adsorbates' cross-sections by 0 to 23%. A smearing of 0.2 eV can itself change a face's reflections. Quantum wave packets, in tight-binding models fitted to DFT, were run on wide unrelaxed films 4 to 10 nm thick, with a lifetime of 15 fs. Their rise over the bulk's resistivity was the following multiple of this model's for the same finite film: 1.07 to 1.4 for rough Cu(111) and Cu(100), 1.4 to 1.6 for rough Rh(111), 1.6 to 2.4 for rough Mo(100), 0.8 to 0.9 for flat Cu(111), 1.2 to 1.3 for flat Rh(111), and 1.6 to 1.9 for flat Mo(100). On flat Cu(100) they gave a rise of 2 to 4%, where this model gives under 0.5%."], "members": [{"member": "Cu(111)", "note": "So thin a metal can crystallise as it cools, and its scattering then hangs on how its count of atoms fits the cell. Here each sample formed planes, of 12+11 atoms. Its two samples' drift_lost differs by 0.10. Its own record has a further doubt.", "r²SCAN": 8.75, "PBEsol": 9.05, "LAK": 8.72}, {"member": "Ru(0001)"}]}]}